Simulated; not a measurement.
{"formula": "GaP", "space_group": "F-43m", "property": "relaxed structure and ground state", "method": {"name": "vdW-DF2", "program": "VASP 6.6.1", "in_general": "The crystal is relaxed with density functional theory in VASP, a plane-wave PAW code, using vdW-DF2, a nonlocal van der Waals functional, with spin. DFT starts from a learned potential's guess (PET-MAD or PET-OMat) where that lies near the starting structure, and from the starting structure too where the guess goes far. A few collinear magnetic orders are tried wherever a moment survives, and the relaxation keeps the starting symmetry unless such an order lowers it. All this is at 0 K, for perfectly ordered crystals, without zero-point energy, spin–orbit coupling or a Hubbard U. VASP gives the energies, forces and stresses, and our own optimiser moves the atoms and the cell, with the stress corrected for the finite cutoff."}, "values": {"volume_Å3_per_atom": 22.34, "density_g_per_cm3": 3.74, "formation_energy_eV_per_atom": -0.417, "band_gap_eV": 0.78, "least_direct_gap_eV": 0.78, "magnetic_order": "none"}, "structure": {"cell": {"a": 5.633}, "sites": [["Ga", "4a", 0, 0, 0], ["P", "4c", 0.25, 0.25, 0.25]], "relaxed_in": "vdW-DF2", "starting_structure": "a measured one from the Crystallography Open Database", "before_relaxation": {"space_group": "F-43m", "cell": {"a": 5.45}, "sites": [["Ga", "4a", 0, 0, 0], ["P", "4c", 0.25, 0.25, 0.25]]}}, "measured": ["Measured at an unlisted temperature: a = 5.450 Å (Wyckoff, Crystal Structures, volume 1, 1963; COD 9008846). The relaxed volume is 10.4% larger."], "notes_on_the_results": {"notes": ["Relaxed GaP: space group F-43m, 2 atoms in the primitive cell, 22.34 Å³ per atom, 3.74 g/cm³", "Neighbours: Ga has 4 P at 2.44 Å [GaP₄ tetrahedron]. P has 4 Ga at 2.44 Å. The shortest Ga–Ga distance is 3.98 Å.", "Formation energy: −0.417 eV per atom, from α-Ga (space group Cmce) and black P (space group Cmce; measured enthalpies start from red P or else from white P, which lies higher).", "Magnetism: no moments survive from a start with parallel spins.", "Band gap (vdW-DF2): 0.78 eV, direct, at Γ."]}, "run_times": {"this_calculation": ["VASP, vdW-DF2 single point, 2 runs (2 atoms): 9 s (432 k-points) and 14 s (5×5×5 k-mesh, spin-polarised, light settings) on 16 vCPUs (AMD EPYC).", "The learned potential PET-OMat, finite-difference Hessian to precondition DFT's relaxation (2 atoms): 6 s on 4 vCPUs (Intel Xeon).", "VASP, vdW-DF2 relaxation (2 atoms, 6×6×6 k-mesh, 3 steps): 74 s on 16 vCPUs (AMD EPYC).", "VASP, vdW-DF2 single point with band energies (2 atoms, 432 k-points, bands at 110 k-points): 21 s on 16 vCPUs (AMD EPYC).", "Together these used 32 vCPU-minutes."]}}